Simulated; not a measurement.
{"formula": "CaAu4Si", "space_group": "Cmcm", "property": "Mössbauer parameters", "of": {"nucleus": "197Au"}, "method": {"name": "r²SCAN", "program": "dft", "known_error": "Those of linear gold(I) were 11 to 38% too small, and those of square-planar gold(III) up to 1.9 mm/s off, most of all where the measured one is near zero."}, "notes": ["Spin–orbit coupling is left out, which can move the gradients at and beside Au. In our tests it moved some heavy elements' by next to nothing, and Bi's in Bi₂Se₃ by over half.", "Where the asymmetry is near 1, the signs and Vzz's axis say little.", "The line was fitted to shifts from −1.47 to +2.45 mm/s, so one outside that range may be further off."], "values": {"sites": {"Au1": {"isomer_shift_mm_per_s": null, "quadrupole_splitting_mm_per_s": 1.79, "Vzz_1e21_V_per_m2": 15.2, "asymmetry": 0.84, "Vzz_axis": "at 68° to its shortest bond (to Au)"}, "Au2": {"isomer_shift_mm_per_s": null, "quadrupole_splitting_mm_per_s": 0.69, "Vzz_1e21_V_per_m2": 6.44, "asymmetry": 0.17, "Vzz_axis": "along c"}, "Au3": {"isomer_shift_mm_per_s": null, "quadrupole_splitting_mm_per_s": -1.71, "Vzz_1e21_V_per_m2": -16.1, "asymmetry": 0.19, "Vzz_axis": "along c"}}}, "structure": {"cell": {"a": 4.204, "b": 15.858, "c": 6.881}, "sites": [["Ca", "4c", 0, 0.3867, 0.25], ["Au", "4a", 0, 0, 0], ["Au", "4c", 0, 0.5737, 0.25], ["Au", "8f", 0, 0.1799, 0.0463], ["Si", "4c", 0, 0.7368, 0.25]], "relaxed_in": "r²SCAN", "starting_structure": "a calculated one from the Alexandria database"}, "ground_state": {"method": "r²SCAN", "program": "dft", "energy_above_hull_meV_per_atom": 81, "magnetic_order": "none"}, "notes_on_the_results": {"notes": ["The parameters are for atoms at rest. Velocities are for the γ ray of 77.3 keV. The splitting has the sign of eQVzz, for the ground level's tabulated quadrupole moment Q of +547 mb (Stone, IAEA, INDC(NDS)-0833, 2021). A site's number counts its element's sites in the structure's order.", "At Au1 the isomer shift comes out as +1.99 mm/s.", "At Au2 the isomer shift comes out as +1.33 mm/s.", "At Au3 the isomer shift comes out as +3.06 mm/s.", "By Löwdin's projections in the DFT code, Au1's d orbitals hold 9.74 electrons, and dxy + dx²−y² − (dxz + dyz)/2 − dz² is −0.02, with z along the axis of Vzz; Au2's d orbitals hold 9.72 electrons, and dxy + dx²−y² − (dxz + dyz)/2 − dz² is −0.04, with z along the axis of Vzz; Au3's d orbitals hold 9.63 electrons, and dxy + dx²−y² − (dxz + dyz)/2 − dz² is +0.07, with z along the axis of Vzz. These counts move charge from anions to cations, so they compare only between sites with like neighbours, and to about 0.03 electron. A positive imbalance makes Vzz more positive, but uneven p orbitals, which aren't counted, often outweigh it.", "The isomer shift is against a source in Pt, from the density at the nucleus by a straight line that is fitted to the measured shifts of 12 sites. It misses those by nearly a fifth of their range, so the shift isn't given as a value."]}, "run_times": {"this_property": ["r²SCAN single point with electric field gradients (12 atoms, 800 k-points): 74 s on 4 vCPUs (Intel Xeon).", "r²SCAN single point with electric field gradients on a coarser k-mesh as a check (12 atoms, 384 k-points): 19 s on 4 vCPUs (AMD EPYC).", "r²SCAN single point (12 atoms, 384 k-points): 93 s on 4 vCPUs (Intel Xeon).", "Together these used 12 vCPU-minutes."]}}